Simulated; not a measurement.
{"formula": "C13H20N2O5", "space_group": "C2/c", "property": "effective masses", "method": {"name": "r²SCAN+rVV10 without spin–orbit coupling or phonons, as the bare bands' conductivity masses, averaged over each edge's carriers at 300 K", "program": "The DFT code and BoltzTraP2 26.3.1"}, "notes": ["A carrier's mass is the harmonic mean over directions.", "The distance to the next band is the least at one k-point, among the states within 0.1 eV of the edge.", "A density-of-states mass gives the effective density of states at 300 K, and can lie under the conductivity mass where a band isn't parabolic.", "Values are capped at 50 mₑ. A heavier mass is only rough, and the interpolation's noise can make it far too light.", "Coordinates of k are in the reciprocal axes of the conventional cell.", "The remaining notes are on the crystal's structure and ground state.", "In a crystal of molecules, the gap in r²SCAN+rVV10 was typically 35 to 45% narrower than by G₀W₀ in our tests."], "caution": "Some of these results are doubtful; see the notes after them.", "values": {"electron_mass_mₑ": 2.9, "electron_masses_by_direction_mₑ": {"along b": 1.6, "along c": 3.0, "normal to the bc plane": 16}, "electron_density_of_states_mass_mₑ": 2.9, "effective_density_of_conduction_states_at_300_K_per_cm3": 1.3e+20, "conduction_bottom_at": "zone-boundary point k = (1, 0, 0)", "distance_to_the_next_conduction_band_eV": 0.0, "hole_mass_mₑ": 42, "hole_masses_by_direction_mₑ": {"at 2° from [101]": 18, "along b": "over 50", "at 12° from [10−1]": "over 50"}, "hole_density_of_states_mass_mₑ": 19, "effective_density_of_valence_states_at_300_K_per_cm3": 2.1e+21, "valence_top_at": "zone-boundary point k = (0.5, 0.5, −0.5)", "distance_to_the_next_valence_band_eV": 0.0}, "structure": {"cell": {"a": 20.384, "b": 4.536, "c": 16.378, "beta": 117.99}, "sites": [["C", "4e", 0, 0.1289, 0.25], ["C", "8f", 0.0612, 0.2444, 0.0971], ["C", "8f", 0.1322, 0.1103, 0.3636], ["C", "8f", 0.1341, 0.2614, 0.4475], ["C", "8f", 0.1402, 0.2831, 0.1176], ["C", "8f", 0.1696, 0.0934, 0.0679], ["C", "8f", 0.186, 0.4812, 0.1774], ["H", "8f", 0.0233, 0.2703, 0.0235], ["H", "8f", 0.0574, 0.2518, 0.8003], ["H", "8f", 0.0467, 0.4026, 0.1361], ["H", "8f", 0.0514, 0.0223, 0.1151], ["H", "8f", 0.0922, 0.4342, 0.4267], ["H", "8f", 0.1461, 0.2766, 0.3257], ["H", "8f", 0.175, 0.0598, 0.8861], ["H", "8f", 0.1676, 0.3749, 0.7156], ["H", "8f", 0.1892, 0.3527, 0.4906], ["H", "8f", 0.2426, 0.5051, 0.1894], ["O", "4e", 0, 0.4044, 0.25], ["O", "8f", 0.1144, 0.0599, 0.5005], ["O", "8f", 0.2343, 0.0761, 0.0849], ["N", "8f", 0.0618, 0.0286, 0.8036]], "relaxed_in": "r²SCAN+rVV10", "starting_structure": "a measured one from the Crystallography Open Database"}, "ground_state": {"method": "r²SCAN+rVV10", "program": "dft", "energy_above_hull_meV_per_atom": 174, "magnetic_order": "none"}, "notes_on_the_results": {"notes": ["Holes, whose edge lies at the zone-boundary point k = (0.5, 0.5, −0.5): 18.4 mₑ at 2° from [101], 83 along b and 170 at 12° from [10−1], with a harmonic mean of 41.5. Their density-of-states mass, with all bands and valleys, is 19.1 mₑ. At the edge's own wavevector, the next band lies 0.03 eV lower. Among the states within 0.1 eV of the edge, that vertical distance falls to zero.", "The remaining notes are on the crystal's structure and ground state.", "Its volume ends 6% smaller than in the measured structure from which it began. The calculation leaves out thermal and zero-point expansion."], "on_the_method": {"known_error": "We have no test on crystals of molecules or on bands as narrow as its holes', whose masses depend strongly on the functional, and whose real carriers often hop as small polarons."}}, "run_times": {"this_property": ["r²SCAN+rVV10 single point with band energies, 6 runs (80 atoms, 24 k-points): from 12 s (bands at 1 k-point) to 2.2 min (bands at 320 k-points) on 16 vCPUs (Intel Xeon), summing to 5.2 min.", "BoltzTraP2, band interpolation and Boltzmann transport (80 atoms, 6 bands, 162 irreducible k-points): 3 s on 4 vCPUs (AMD EPYC).", "Together these used 84 vCPU-minutes."]}}